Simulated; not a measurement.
{"step": "MoBr4* → MoBr3* + Br*", "face": "Mo₃Si(110)", "about": "Part of a network of reactions for the thermal atomic layer deposition of Mo3Si on itself. The slab was cut from the crystal at rev-vdW-DF2's lattice (a = 4.891 Å), and is 6.7 Å thick, with its lowest 44% of atoms held and Si outermost. In rev-vdW-DF2 it had the lowest surface energy of 15 endings of 5 low-index faces that aren't polar, each in its smallest cell, at chemical potentials midway between those of the film's equilibria with its two neighbouring solids. In rev-vdW-DF2's tests of this slab with Cl, CO and an adatom, a finer k-mesh than the energies' moved an energy of adsorption by up to 0.008 eV (0.5%), a wider cell (where the site was the same) by 0.005 eV (0.3%), and more held layers by 0.05 eV (3.1%), where the percentages are of those energies' mean size.", "method": "Plane-wave PAW DFT in our DFT code. rev-vdW-DF2 made the structures and vibrations, from starts that learned potentials proposed, and r²SCAN+rVV10, optB88-vdW and RPBE are single points on those structures. optB88-vdW is close kin to rev-vdW-DF2, so their agreement shows little, and RPBE has no dispersion, so it binds large fragments too weakly. A star marks what is adsorbed. Each fragment is alone in its cell on a clean face, where a film that grows is crowded and rough. Energies are electronic, with no zero-point energy unless they say so. The slab is Mo48Si24, with its lowest 32 atoms held, in a cell of 1.35 nm² by 22.5 Å, with a dipole correction. Its k-mesh is 2×2 shifted for structures and 3×3 shifted for energies, which are extrapolated from a Gaussian smearing of 0.2 eV. Each energy had a search for lower electronic states. rev-vdW-DF2's also tested for a magnet, and the other methods have spin only where it found one. Wavenumbers are with the slab held still, so by the reduced mass the stretch of a bond to one of its atoms is too low, by up to about half where that atom is much the lighter. Reactants and products are each at their lowest found, and apart, from runs that aren't among those timed here. For a metal complex that any cycle doses, a whole silane, H2, O2, O3 and N2O, that is only among the forms in which it lands from the gas. Free molecules and solids were relaxed in rev-vdW-DF2 too, in cells and meshes of their own, and each method has one cutoff for them and the slab. Atoms count as bonded within 1.22 times the sum of their covalent radii plus 0.1 Å, and hollows of different stacking aren't told apart.", "search": "The learned potential PET-MAD began 18 scans and 40 guesses with the bonds half made, and refined the lowest, which it also tried at 24 other places. Another learned potential climbed from 32 copies of the lowest tops. DFT tried 4 of the lowest paths, and a lower one may exist. Moves between sites and conformers are taken to be faster than the step. One calculator jumped between all these structures, which is the likely cause of any warning on its trajectory's energy.", "known_errors": ["Against 15 barriers of small molecules on Ru, Rh, Ir and NiAl, derived from measurements (three are those of functionals that match molecular beams, one of them RPBE), the mean absolute error was 0.41 eV (46% of the mean size) in rev-vdW-DF2, 0.50 (55%) in r²SCAN+rVV10, 0.35 (39%) in optB88-vdW and 0.16 (18%) in RPBE. On average rev-vdW-DF2 put the 7 from the gas 0.56 eV (77%) too low, the 5 splittings on the surface 0.29 eV (31%) too low and the 3 recombinations 0.28 eV (22%) too high. In rev-vdW-DF2, 29 differences between them of over 0.2 eV (0.87 on average) were 58% off, and 86% had the right sign. So rev-vdW-DF2 missed our pass mark (0.2 eV and 25%, with differences under 50% off and 85% right in sign). RPBE met it. Trends between faces are barely tested. No measured case had a halogen, a precursor or a large ligand, or was on Mo or a silicide.", "In all 26 whole reactions that were checked against tabulated enthalpies (of metal halides, carbonyls and RuO₄), all four methods put the way from the gaseous precursor to the film too far uphill, by a mean 1.6 to 1.9 eV a molecule (47% to 57% of the mean size). Their spread doesn't show this error, and how it's shared among the steps is unknown.", "A random 162 steps were searched again on PET-MAD alone, about three times as hard and from another seed. In rev-vdW-DF2 its top was over 0.1 eV lower (about 14% of a typical barrier) in 24, and that much higher in 11. Only 10 of the lower ones were converged saddles that lead to the products, and those were at most 0.5 eV lower.", "As a test of the program alone, VASP made r²SCAN+rVV10 single points on the same structures for 1099 steps of smaller fragments without spin. Its barriers differed from our DFT code's by a mean 0.004 eV (0.6% of their mean size), and by at most 0.03."], "outcome": "The top is a saddle that was converged on DFT's forces, with a negative curvature along its mode. DFT relaxations from its two sides gave the structures before and after it. Those could stop at 0.05 eV/Å, so either may be a shelf and no true minimum.", "top_above_the_reactants_eV": {"rev-vdW-DF2": 0.17, "r²SCAN+rVV10": 0.17, "optB88-vdW": 0.23, "RPBE": 0.31, "range": "0.14 eV, 64% of their mean size (0.06 eV without RPBE)"}, "top_above_the_free_molecule_eV": {"rev-vdW-DF2": -3.44, "r²SCAN+rVV10": -3.16, "optB88-vdW": -3.29, "RPBE": -1.42, "range": "2.02 eV, 71% of their mean size (0.28 eV without RPBE)", "signs": "agree"}, "reaction_energy_eV": {"rev-vdW-DF2": -0.58, "r²SCAN+rVV10": -0.58, "optB88-vdW": -0.52, "RPBE": -0.5, "range": "0.08 eV, 15% of their mean size (0.06 eV without RPBE)", "signs": "agree"}, "rates": {"about": "By transition-state theory, at kT/h over the highest in free energy of the top and the two sides, with no tunnelling, diffusion or count of equivalent paths. Where two fragments meet, a constant is per site, and is to be multiplied by both coverages. The adsorbate's atoms vibrate harmonically on a rigid slab, with imaginary modes and those under 50 cm⁻¹ raised to that, which understates the entropy of what is loosely bound.", "°C": [200, 300, 400], "forward": {"rev-vdW-DF2_zero_point_change_to_the_top_eV": -0.01, "rev-vdW-DF2_prefactor_over_the_top_at_300_°C_per_s": "4.8e+12", "log10_rate_constant_per_s": {"rev-vdW-DF2": [11.0, 11.3, 11.6], "r²SCAN+rVV10": [11.0, 11.3, 11.5], "optB88-vdW": [10.4, 10.8, 11.1], "RPBE": [9.5, 10.0, 10.4], "range": [1.5, 1.3, 1.2], "range_without_RPBE": [0.6, 0.5, 0.5]}}, "backward": {"rev-vdW-DF2_zero_point_change_to_the_top_eV": 0.0, "rev-vdW-DF2_prefactor_over_the_top_at_300_°C_per_s": "1.1e+12", "log10_rate_constant_per_s": {"rev-vdW-DF2": [4.1, 5.5, 6.5], "r²SCAN+rVV10": [4.1, 5.5, 6.5], "optB88-vdW": [4.1, 5.5, 6.5], "RPBE": [3.4, 4.9, 6.0], "range": [0.7, 0.6, 0.5], "range_without_RPBE": [0.0, 0.0, 0.0]}}, "from_the_gas": {"about": "Of an ideal gas that is trapped at every collision, and then either leaves or takes this step, on 15 sites a nm².", "collisions_per_site_and_s_at_10_Pa": [4000.0, 3600.0, 3300.0], "log10_chance_per_collision": {"rev-vdW-DF2": [0.0, 0.0, 0.0], "r²SCAN+rVV10": [0.0, 0.0, 0.0], "optB88-vdW": [0.0, 0.0, 0.0], "RPBE": [0.0, 0.0, 0.0], "range": [0.0, 0.0, 0.0], "range_without_RPBE": [0.0, 0.0, 0.0]}}}, "in_rev-vdW-DF2": {"apart": {"MoBr4*": "Mo to 3 Mo and 1 Si; Br to 1 Mo (×2); Br to 1 Si (×2)", "MoBr3*": "Mo to 4 Mo and 2 Si; Br to 1 Mo (×2); Br to 1 Mo and 1 Si", "Br*": "Br to 1 Mo and 1 Si"}, "along_the_path": {"before": {"eV_against_the_top_on_the_structures_mesh": -0.01, "parting_Mo1–Br4_Å": 2.75, "bonded": "Mo to 4 Mo and 2 Si; Br to 1 Mo (×2); Br to 1 Si (×2)"}, "top": {"eV_against_the_top_on_the_structures_mesh": 0.0, "parting_Mo1–Br4_Å": 2.91, "bonded": "Mo to 4 Mo and 2 Si; Br to 1 Mo (×2); Br to 1 Mo and 1 Si; Br to 1 Si"}, "after": {"eV_against_the_top_on_the_structures_mesh": -0.67, "parting_Mo1–Br4_Å": 4.2, "bonded": "Mo to 4 Mo and 2 Si; Br to 1 Mo (×2); Br to 1 Mo and 1 Si (×2)"}}, "at_the_top": {"bonds_to_the_slab_Å": {"Mo1–Si(s)": [2.41, 2.68], "Mo1–Mo(s)": [2.67, 2.92, 3.24, 3.4], "Br2–Mo(s)": [2.66], "Br3–Si(s)": [2.68], "Br3–Mo(s)": [3.14], "Br4–Si(s)": [2.42], "Br5–Mo(s)": [2.68]}, "own_bonds_Å": {"Mo1–Br2": 2.59, "Mo1–Br3": 2.84, "Mo1–Br4": 2.91, "Mo1–Br5": 2.65}, "bader_charge_e": -1.18, "bader_charges_e": {"Mo1": 0.68, "Br2": -0.44, "Br3": -0.46, "Br4": -0.52, "Br5": -0.45}, "work_function_eV": {"clean": 4.7, "with_it": 5.09}, "d_band_centre_of_the_bonded_atoms_when_clean_eV": -0.33, "largest_move_of_a_slab_atom_Å": 0.18, "wavenumbers_cm-1": "20i 30 37 44 79 86 98 111 126 131 133 142 154 167 222", "structure_Å": "Mo1 0.00 0.00 1.09; Br2 -0.23 -2.33 2.18; Br3 2.62 -0.15 2.19; Br4 -2.58 0.17 2.43; Br5 -0.07 2.43 2.14; Mo(s) -0.37 0.33 -1.54; Mo(s) 1.63 -1.10 -1.48; Mo(s) 0.05 3.03 -0.46; Mo(s) -0.74 -2.38 -0.43; Si(s) 1.82 1.14 -0.01; Si(s) -2.45 -0.43 0.09; Mo(s) 4.12 0.20 -0.54"}}, "doubts": ["Some of these results are doubtful; see the notes after them."], "notes_on_the_results": {"doubts": ["On PET-MAD the molecule broke as it landed in 58 of 112 tries, so it probably also has a faster way to split than this one."]}, "run_times": ["a search for a fragment's poses with the learned potential PET-MAD (77 atoms): 1,375 s on 16 vCPUs (AMD EPYC).", "a search for a step's saddles with the learned potential PET-MAD (77 atoms): 1,229 s on 16 vCPUs (AMD EPYC).", "rev-vdW-DF2 search for a saddle and its ends in our DFT code, with the learned potential PET-MAD choosing the steps, 2 runs (77 atoms): 668 to 1,075 s each on 16 vCPUs (AMD EPYC).", "rev-vdW-DF2 relaxation of a slab in our DFT code (72 atoms): 31 s on 16 vCPUs (AMD EPYC).", "rev-vdW-DF2 single point on a slab in our DFT code, with a search for lower electronic states, 3 runs (72 to 77 atoms): 19 to 541 s each on 16 vCPUs (AMD EPYC).", "r²SCAN+rVV10 single point on a slab in our DFT code, with a search for lower electronic states, 2 runs (72 to 77 atoms): 95 to 173 s each on 16 vCPUs (AMD EPYC).", "optB88-vdW single point on a slab in our DFT code, with a search for lower electronic states, 2 runs (72 to 77 atoms): 30 to 55 s each on 16 vCPUs (AMD EPYC).", "RPBE single point on a slab in our DFT code, with a search for lower electronic states, 2 runs (72 to 77 atoms): 39 to 46 s each on 16 vCPUs (AMD EPYC).", "searches for saddles and their ends with a learned potential, and not DFT (77 atoms): 15 s on one shared H100.", "rev-vdW-DF2 force constants of an adsorbate by finite differences in our DFT code (77 atoms): 528 s on 16 vCPUs (Intel Xeon)."]}